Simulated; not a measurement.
{"formula": "Ag3BiCl7", "space_group": "Cm", "property": "refractive index and optical absorption", "method": {"name": "r²SCAN+rVV10 by independent particles, moved to HSE06's gap, without excitons, local fields, phonons or spin–orbit coupling", "program": "dft", "known_error": "We have no test on magnets, and in our tests on 54 other crystals with direct gaps over 1.2 eV, it missed the refractive index measured below the gap by 3% on average."}, "notes": ["The onsets share the error of HSE06's gap. We have no test on such magnets, and in our tests on 44 magnetic insulators of 3d metals HSE06 missed the measured gap by 0.7 eV on average.", "The remaining notes are on the crystal's structure and ground state.", "r²SCAN+rVV10 can choose the wrong magnetic order, or give one to a crystal that really has none."], "caution": "Some of these results are doubtful; see the notes after them.", "structure": {"cell": {"a": 11.198, "b": 7.944, "c": 7.289, "beta": 118.76}, "sites": [["Ag", "2a", 0, 0, 0], ["Ag", "4b", 0.0966, 0.2991, 0.6305], ["Bi", "2a", 0.4585, 0, 0.0321], ["Cl", "2a", 0.1725, 0, 0.8149], ["Cl", "2a", 0.4036, 0, 0.3653], ["Cl", "2a", 0.6835, 0, 0.966], ["Cl", "4b", 0.0924, 0.2201, 0.2745], ["Cl", "4b", 0.3826, 0.2692, 0.7423]], "relaxed_in": "r²SCAN+rVV10", "starting_structure": "a calculated one from the Alexandria database"}, "values": {"refractive_index_at_long_wavelengths": 2.6, "electronic_permittivity": 6.78, "refractive_index_at_589_nm": 1.9, "refractive_index_at_589_nm_by_polarisation": {"at 5° from c": 1.79, "along b": 1.84, "nearly perpendicular to the bc plane": 2.07}, "birefringence_at_long_wavelengths": 0.731, "birefringence_at_589_nm": 0.28, "abbe_number": null, "onset_of_direct_absorption_at_1_per_μm_eV": 0.89, "onset_above_band_gap_eV": 0.0, "onset_of_direct_absorption_at_10_per_μm_eV": 1.04, "direct_absorption_at_589_nm_per_μm": 2.5, "efficiency_of_an_ideal_solar_cell_0.5_μm_thick_by_direct_absorption_percent": 28.5}, "ground_state": {"method": "r²SCAN+rVV10", "program": "dft", "energy_above_hull_meV_per_atom": 55, "magnetic_order": "antiferromagnetic"}, "notes_on_the_results": {"notes": ["Every transition is moved up by 0.55 eV, which makes the least direct gap 0.89 eV, as in HSE06. That is also its band gap.", "The transition across r²SCAN+rVV10's least direct gap is forbidden or nearly so: its Kane energy 2|p|²/m is under 0.01 eV. No transition at that point up to 3.0 eV higher has a mean Kane energy of 1 eV.", "The polarisations' onsets lie close together: their spread, from where one reaches 1 per μm to where all do, is 0.02 eV.", "Up to 8 eV, the mean ε₂, smoothed by 0.1 eV, has peaks of 9.4 at 1.1 eV, 1.6 at 2.6 eV and 4.9 at 5.2 eV.", "Light of 589 nm lies above the direct gap, so the index there is the real part of a complex one, which we haven't tested and which can change fast with the wavelength. The mean index rises by 0.4330 from 656 to 486 nm, for an Abbe number of 2.1, which doesn't count, since the crystal absorbs at or near those wavelengths.", "Sunlight (AM1.5G) offers 52.1 mA/cm² above the band gap of 0.89 eV, of which a film 500 nm thick on a mirror, with no reflection at its front, absorbs 51.5. With only the radiative loss of a perfect absorber with that gap, a film's efficiency would be 28.5%. That is as uncertain as the absorption near the edge.", "The shift exceeds the gap that it corrects, so the strength of the absorption near the edge is uncertain. Where that absorption is strong, the index is uncertain too, even at long wavelengths. In a magnet one shift for all transitions is crude, and those within an ion's own shell, which colour many such crystals, are missing. If p, d or f levels of Bi form a band edge, spin–orbit coupling mixes them, which can brighten a weak or forbidden transition, though not one that parity forbids.", "The remaining notes are on the crystal's structure and ground state.", "The crystal's relaxation moved far from the starting structure.", "The crystal's strongest bonds, judged by their lengths, formed layers before its relaxation, and now form a three-dimensional network.", "In r²SCAN+rVV10, a gap as narrow as this crystal's is often half the real one, or less."]}, "run_times": {"this_property": ["HSE06 single point with band energies (22 atoms, 16 k-points, bands at 4 k-points, spin-polarised): 3.0 min on 16 vCPUs (Intel Xeon).", "PBEsol+U single point (22 atoms, 9 k-points, spin-polarised): 23 s on 4 vCPUs (Intel Xeon).", "HSE06 single point (22 atoms, 16 k-points, spin-polarised): 2.2 min on 16 vCPUs (Intel Xeon).", "r²SCAN+rVV10 single point with independent-particle optics (22 atoms, 72 k-points, 36-point k-mesh for the optics, 224 bands, k·p interpolation between the k-points, spin-polarised): 4.4 min on 16 vCPUs (Intel Xeon).", "r²SCAN+rVV10 single point with independent-particle optics (22 atoms, 72 k-points, 1 k-point for the optics, 28 empty bands, spin-polarised): 1.9 min on 16 vCPUs (Intel Xeon).", "Together these used 3.1 vCPU-hours."]}}